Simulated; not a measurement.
{"formula": "PdAu2Bi", "space_group": "F-43m", "property": "optical response and colour of a metal", "method": {"name": "r²SCAN", "program": "dft", "known_error": "In our tests on 21 metals, its reflectance near 633 nm missed the measured one by 4 percentage points in the median, but by 19 to 28 in copper, TiN and AuAl₂, and in an earlier test by 38 in VN."}, "notes": ["The spectrum is that of independent particles, without local fields or spin–orbit coupling. The free electrons' damping isn't calculated, but taken as 0.1 eV. The transitions between bands are smeared by 0.1 eV, and their lifetimes, which would smooth peaks and dips, are left out.", "A reflectance is a flat surface's at normal incidence, and the colour is that of its mirror reflection in daylight. They and ε are means over polarisations. The film is free-standing and has that mean ε, and the sunlight is AM1.5G. The sphere is far smaller than the wavelength, and a value for a range is a mean over photon energy. The dip is the lowest clear local minimum from 390 to 750 nm, and its place is only rough.", "r²SCAN puts the filled d bands of Au too high, so any transitions from them begin too low, in a true metal by some tenths of an eV.", "The lowest plasmon is taken as the first energy at which ε₁ rises through zero with an ε₂ under 2, or under 5 if that zero is sharp. The strongest peak of energy loss can lie far higher. Over 8 eV ε₁ often grazes zero, so the plasmon can be many eV wide, and another zero could have counted. Its energy hasn't been tested against measurement."], "values": {"unscreened_plasma_energy_of_free_electrons_eV": 5.95, "lowest_plasmon_eV": 11.0, "interband_onset_eV": null, "reflectance_percent": {"450 nm": 54, "550 nm": 70, "633 nm": 62, "650 nm": 61}, "permittivity_at_633_nm": {"ε1": -0.31, "ε2": 34}, "dip_in_reflectance": {"wavelength_nm": 400, "reflectance_percent": 49}, "interband_ε2": {"0.5 eV": 16, "0.75 eV": 32, "1 eV": 34, "1.25 eV": 32, "1.5 eV": 25, "2 eV": 34, "3 eV": 12, "5 eV": 6.9}, "plasmonic_quality_−ε1/ε2_at_633_nm": 0.01, "colour_CIELAB": {"L*": 86, "a*": -8, "b*": 11, "C*": 14}, "sunlight_absorbed_by_an_opaque_piece_percent": 36, "daylight_through_a_10_nm_film_percent": 16, "absorption_of_a_small_sphere_in_water_um2_per_um3": {"400 to 700 nm": 15, "700 to 1350 nm": 4.8}, "mean_interband_ε2_from_800_to_2500_nm": 30}, "structure": {"cell": {"a": 6.766}, "sites": [["Pd", "4a", 0, 0, 0], ["Au", "4b", 0.5, 0.5, 0.5], ["Au", "4c", 0.25, 0.25, 0.25], ["Bi", "4d", 0.75, 0.75, 0.75]], "relaxed_in": "r²SCAN", "starting_structure": "a calculated one from the Open Quantum Materials Database"}, "ground_state": {"method": "r²SCAN", "program": "dft", "energy_above_hull_meV_per_atom": 122, "magnetic_order": "none"}, "notes_on_the_results": {"notes": ["The mean ε₁ first rises through zero at 1.59 eV, but with an ε₂ of 25 that is too damped to count as a plasmon. The lowest zero that is sharp, or has little loss, is the plasmon at 11.00 eV.", "Up to 8 eV, the mean ε₂ of the transitions between bands has local peaks of 34 at 1.0 eV and 34 at 2.0 eV. It is already over 1 at 0.3 eV, the lowest energy that is looked at, so no onset is given. A clear window, in which it stays under 1 just above the plasmon, is looked for only where the plasmon lies under 5 eV.", "The absorption of a small sphere of it in water has no strong, clear peak between 0.5 and 5 eV, but rises to 75 μm² per μm³ by 5 eV. The sphere's plasmon needs ε₁ near −3.5 and a small ε₂."]}, "run_times": {"this_property": ["r²SCAN single point with independent-particle optics (4 atoms, 9×9×9 k-mesh, 66 bands, k·p interpolation between the k-points): 41 s on 4 vCPUs (Intel Xeon)."]}}